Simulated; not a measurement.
{"formula": "MgZnIn2F6", "space_group": "Fm-3m", "property": "electronic permittivity and Born charges", "method": {"name": "HSE06 perturbation theory, with the ions held, on the structure from r²SCAN", "program": "dft", "known_error": "In our tests of HSE06 on 19 crystals without moments, the electronic permittivity was typically 2% from the measured one, and at worst 35% too low."}, "notes": ["The indices and the reflectance, at normal incidence, hold well below the gap and above the vibrations, and the polarisability is by Clausius and Mossotti's relation.", "Tensors have x along a and y in the plane of a and b, and a Born tensor is that of the atom at its site's listed position, with a row for each direction of the field.", "The structure's stability wasn't tested in HSE06.", "The remaining notes are on the crystal's structure and ground state.", "The gap of a halide in r²SCAN is typically 25 to 35% too narrow, by our tests."], "structure": {"cell": {"a": 8.188}, "sites": [["Mg", "4a", 0, 0, 0], ["Zn", "4b", 0.5, 0.5, 0.5], ["In", "8c", 0.25, 0.25, 0.25], ["F", "24e", 0.2475, 0, 0]], "relaxed_in": "r²SCAN", "starting_structure": "a calculated one from the Alexandria database"}, "values": {"electronic_permittivity": 3.47, "refractive_index": 1.86, "principal_refractive_indices": [1.862, 1.862, 1.862], "birefringence": 0.0, "reflectance_below_the_gap": 0.091, "electronic_polarisability_Å3_per_formula_unit": 14.8, "electronic_permittivity_tensor": [[3.47, 0, 0], [0, 3.47, 0], [0, 0, 3.47]], "born_charges_e": [{"site": "Mg", "mean": 2.28}, {"site": "Zn", "mean": 2.51}, {"site": "In", "mean": 2.12}, {"site": "F", "mean": -1.51, "tensor": [[-1.27, 0, 0], [0, -1.62, 0], [0, 0, -1.62]]}]}, "ground_state": {"method": "r²SCAN", "program": "dft", "energy_above_hull_meV_per_atom": 83, "magnetic_order": "none"}, "run_times": {"this_property": ["HSE06 single point (10 atoms, 16 k-points): 4 s on 16 vCPUs (AMD EPYC).", "HSE06 DFPT permittivity and Born charges with their ground state (10 atoms, 16 k-points, 144-point k-mesh for the field's response in a reduced basis, 384-point k-mesh for the sum of the electric susceptibility, 2×2×2 k-mesh for the exact exchange in that response): 4.1 min on 16 vCPUs (AMD EPYC).", "Together these used 67 vCPU-minutes."]}}